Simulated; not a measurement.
{"formula": "V3O5F3", "space_group": "Cc", "property": "magnetic ground state among collinear orders", "method": {"name": "r²SCAN+U (U = 1 eV on V)", "program": "dft", "known_error": "On oxides and halides with a U in our tests, it told rightly whether a magnet has a net moment or is an antiferromagnet in 158 of 184, missed measured ordered moments by 0.3 μB on average, and gave an order to 10 of 11 that really have none. Its competing phases and elements may have used one too. Put on one zero, their energies agreed within 0.13 meV per atom in nine of ten, but about one magnetic run in fifty ended in another state."}, "notes": ["The moments are spins alone, and a site's is that within a sphere whose radius is about 0.4 of its atom's shortest bond.", "A label such as V1 counts that element's sites, in the structure's order.", "A U can give moments to a compound with one d electron that really has none, as it does the metal SrVO₃, and VO₂, whose ions really pair."], "caution": "Some of these results are doubtful; see the notes after them.", "values": {"magnetic_order": "ferromagnetic", "kind_of_order_is_decided_in_this_method": true, "net_moment_μB_per_formula_unit": 2.0, "magnetisation_T": 0.19, "site_moments_μB": {"V1": 0.74, "V2": 0.1, "V3": 0.75, "O1": -0.07, "O3": -0.03, "O4": -0.12}, "list_of_orders": [{"order": "parallel spins", "energy_meV_per_magnetic_atom": 0}, {"order": "spins opposed in all of the V1–V1 pairs at 3.19 Å, none of the V1–V3 pairs at 3.35 Å, none at 3.53 Å and none at 3.67 Å", "energy_meV_per_magnetic_atom": 1.8}, {"order": "spins opposed in none of the V1–V1 pairs at 3.19 Å, none of the V1–V3 pairs at 3.35 Å, all at 3.53 Å and none at 3.67 Å", "energy_meV_per_magnetic_atom": 2.4}, {"order": "spins opposed in half of the V1–V1 pairs at 3.19 Å, none of the V1–V3 pairs at 3.35 Å, all at 3.53 Å and all at 3.67 Å", "energy_meV_per_magnetic_atom": 6.1}]}, "structure": {"cell": {"a": 8.982, "b": 11.379, "c": 4.89, "beta": 91.41}, "sites": [["V", "4a", 0, 0.0898, 0], ["V", "4a", 0.0137, 0.4036, 0.5782], ["V", "4a", 0.2632, 0.1648, 0.5588], ["O", "4a", 0.1328, 0.0711, 0.6992], ["O", "4a", 0.1382, 0.3035, 0.6678], ["O", "4a", 0.3915, 0.169, 0.8732], ["O", "4a", 0.3852, 0.3061, 0.4159], ["O", "4a", 0.4002, 0.0742, 0.3786], ["F", "4a", 0.1204, 0.4616, 0.2692], ["F", "4a", 0.1479, 0.1737, 0.2083], ["F", "4a", 0.4078, 0.4536, 0.8407]], "relaxed_in": "r²SCAN+U (U = 1 eV on V)", "starting_structure": "a calculated one from the Alexandria database"}, "ground_state": {"method": "r²SCAN+U", "program": "dft", "energy_above_hull_meV_per_atom": 47}, "notes_on_the_results": {"notes": ["By their coarse meshes of k-points, the list's energies can be several meV off.", "The pairs that O or F bridges at over 140° are V–O–V at 3.53 Å (145°); and V–F–V at 3.67 Å (141°).", "This is the lowest state found from 14 collinear starts. The list's distances and energies, per magnetic atom, are from rougher runs with fewer k-points, on the structure relaxed from parallel spins. With the full k-points, and relaxed only where that promised a gain, the best other state lies 1.8 meV per magnetic atom higher. The list leaves out further states, from +3.8 up. The atoms that count as magnetic here are 2/3 of the V.", "The electrons with a U may settle in several states, and this is the lowest that a search found in this cell."]}}